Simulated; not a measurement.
{"formula": "YPO4", "space_group": "Cmcm", "property": "relaxed structure and formation energy", "method": {"name": "r²SCAN", "program": "dft", "known_error": "On oxides and halides in our tests, it missed measured formation enthalpies by 0.07 eV per atom and volumes by 1% on average. Its competing phases and elements may have used any of our builds. Put on one zero, their energies agreed within 0.13 meV per atom in nine of ten, but about one magnetic run in fifty ended in another state."}, "notes": ["A learned potential took the relaxation's first steps, and DFT finished it. No distortion of lower symmetry was looked for, except any that an order of spins or orbitals brings, so the crystal may be unstable against one.", "The hull is built from a list of measured and predicted phases of these elements, in the same method. Most of those were relaxed by a learned potential and then loosely by DFT, which in a few left the potential's cell as it was.", "In our tests the cohesive energies of 22 transition metals missed by 0.4 eV per atom on average, and a compound carries its elements' errors in proportion.", "A label such as O1 counts that element's sites, in the structure's order.", "The formation energy is relative to hcp Y (ferromagnetic in r²SCAN, unlike the real metal; the moments lower that metal by about 40 meV per Y atom), black P (measured enthalpies usually start from red P or else from white P, which lies higher) and O₂ molecules.", "The gap in r²SCAN is typically 20 to 30% too narrow, by our tests."], "structure": {"cell": {"a": 6.907, "b": 6.091, "c": 6.901}, "sites": [["Y", "4c", 0, 0.1373, 0.25], ["P", "4c", 0, 0.6433, 0.25], ["O", "8f", 0, 0.2011, 0.5741], ["O", "8g", 0.178, 0.4928, 0.25]], "relaxed_in": "r²SCAN", "before_relaxation": {"source": "a calculated one from the Open Quantum Materials Database", "space_group": "Cmcm", "cell": {"a": 6.876, "b": 6.094, "c": 6.889}, "sites": [["Y", "4c", 0, 0.1374, 0.25], ["P", "4c", 0, 0.6433, 0.25], ["O", "8f", 0, 0.2006, 0.5731], ["O", "8g", 0.1795, 0.4913, 0.25]]}}, "values": {"formation_energy_eV_per_atom": -3.276, "energy_above_hull_meV_per_atom": 25, "cohesive_energy_eV_per_atom": 6.42, "band_gap_eV": 6.44, "gap_is_direct": false, "least_direct_gap_eV": 6.64, "density_g_per_cm3": 4.21, "volume_Å3_per_atom": 12.1, "magnetic_order": "none", "dimensions_of_bonding": 3, "is_polar": false, "nearest_neighbours_Å": {"P–O": 1.53, "Y–O": 2.27}, "neighbours": {"Y": "8 O (2 at 2.27, 4 at 2.39 and 2 at 2.49 Å) [distorted YO₈ triangular dodecahedron]", "P": "4 O (2 at 1.53 and 2 at 1.54 Å)", "O1": "1 P at 1.54 Å and 2 Y at 2.27 and 2.39 Å", "O2": "1 P at 1.53 Å and 2 Y at 2.39 and 2.49 Å"}, "shortest_distances_of_other_pairs_Å": {"Y–Y": 3.83}, "lowest_mixture_of_other_formulas": [{"formula": "Y2P4O13", "space_group": "C222_1", "share_of_atoms": 0.792, "formation_energy_eV_per_atom": -2.906, "structure_is_from": "the Materials Project"}, {"formula": "Y2O3", "space_group": "Ia-3", "share_of_atoms": 0.208, "formation_energy_eV_per_atom": -3.871, "structure_is_from": "the Materials Project"}], "energy_above_that_mixture_meV_per_atom": -169}, "measured": ["Measured on YPO4 (I41/amd): band gap 8.1 eV.", "Measured on YPO4 (xenotime, I41/amd): density 4.307 g/cm³ (298 K).", "Measured on YPO4 (I41/amd): density 4.31 g/cm³.", "Measured on YPO4 (I41/amd): optical gap 8.55 eV (powder, 7 K, exciton peak in VUV luminescence excitation spectrum).", "Measured on YPO4 (I41/amd): volume 11.94 Å³/atom (diffraction).", "Measured on YPO4 (I41/amd): volume 11.90 Å³/atom (diffraction)."], "notes_on_the_results": {"notes": ["Through its 8 O, Y shares edges with 2 Y and 2 P, and corners with 4 Y and 4 P. Through its 4 O, P shares edges with 2 Y, and corners with 4 Y.", "The crystal lies 25 meV per atom above another structure of this formula, a measured one (COD 1530427) in space group I4_1/amd. That structure has a formation energy of −3.301 eV per atom and 12.0 Å³ per atom, and is listed with 12 atoms in its primitive cell. On its own mesh of k-points, that structure's gap is 6.6 eV in r²SCAN.", "No moments survive from a start with parallel spins.", "The band gap is indirect, from the zone-boundary point k = (1, 0, 0) to a point near k = (0.45, 0.24, 0.43). The least direct gap lies at the zone-boundary point k = (1, 0, 0). Here k is in the reciprocal axes of the conventional cell."]}, "run_times": {"relaxation_and_ground_state": ["The learned potential PET-MAD, first guess at the structure, which DFT may not use (12 atoms): 12 s on 4 vCPUs (Intel Xeon).", "r²SCAN single point, 2 runs (12 atoms): 9 s (72 k-points, spin-polarised) and 12 s (256 k-points) on 4 vCPUs (AMD EPYC).", "r²SCAN relaxation (12 atoms, 72 k-points, 4 steps): 11 s on 4 vCPUs (AMD EPYC).", "r²SCAN single point with band energies, 4 runs (12 atoms, 72 k-points): from 7 s (bands at 17 k-points) to 14 s (bands at 91 k-points) on 4 vCPUs (AMD EPYC), summing to 37 s.", "Together these used 5.4 vCPU-minutes."]}}